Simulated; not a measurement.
{"formula": "MgZnSe2", "space_group": "Pmn2_1", "property": "point defect", "of": {"defect": "Se vacancy", "site": ["Se", "2a", 0, 0.4262, 0.129]}, "method": {"name": "DD-RSH-CAM supercell at one k-point, with the atoms held where r²SCAN+rVV10 left them after a search in PBEsol, and corrected for its size", "program": "VASP 6.6.1, with our DFT code for the band gap and the permittivities, and pydefect 0.10.1 for the correction", "known_error": "Seven anion vacancies' levels were 0.2 eV from measured ones on average."}, "notes": ["Charges from +2 to −4 were calculated, in a supercell of 48 atoms whose images lie 9.8 Å apart. There, at one mean-value k-point, away from Γ, VASP relaxed 21 defect structures with PBEsol, and then, with r²SCAN+rVV10, the best at each charge that the defect held. A relaxation stops, often at its first step in the second functional, once it is predicted to gain under 4 meV more in the first or 8 meV in the second, and that gain is counted. One that runs out of steps may have up to 50 meV left. The size correction (after Kumagai and Oba) uses a static permittivity of 7.6 to 8.2 by axis. Of two sites it is on the one that is lowest at a charge of +2, by 0.11 eV in PBEsol. Its other charges were started only there, and on another site its levels may differ.", "Only the nearest neighbours are listed, so longer bonds may be left out.", "The remaining notes are on the crystal's structure and ground state.", "The gap in r²SCAN+rVV10 is typically 20 to 30% too narrow, by our tests."], "caution": "Some of these results are doubtful; see the notes after them.", "structure": {"cell": {"a": 4.079, "b": 7.131, "c": 6.657}, "sites": [["Mg", "2a", 0, 0.0864, 0], ["Zn", "2a", 0, 0.4209, 0.499], ["Se", "2a", 0, 0.0958, 0.6168], ["Se", "2a", 0, 0.4262, 0.129]], "relaxed_in": "r²SCAN+rVV10", "starting_structure": "a calculated one from the Alexandria database"}, "values": {"host_band_gap_eV": 3.81, "stable_charges": [2, 0, -1, -2], "transition_levels": [{"charges": "+2/0", "above_valence_band_eV": 2.12, "below_conduction_band_eV": 1.7}, {"charges": "0/-1", "above_valence_band_eV": 3.49, "below_conduction_band_eV": 0.33}, {"charges": "-1/-2", "above_valence_band_eV": 3.75, "below_conduction_band_eV": 0.06}]}, "ground_state": {"method": "r²SCAN+rVV10", "program": "our DFT code", "energy_above_hull_meV_per_atom": 27, "magnetic_order": "none"}, "notes_on_the_results": {"notes": ["VASP then ran DD-RSH-CAM on six of the defect's structures and on the perfect cell, with the atoms held. Those are the states that were stable in r²SCAN or might become so, and the hybrid hasn't tested any other charge. The valence-band top is the perfect cell's highest level, moved by r²SCAN's step from its k-point to the true top, and the gap of 3.8 eV is DD-RSH-CAM's by our DFT code. DD-RSH-CAM's share of exact exchange falls from 100% at short range to 19% at long range, which is the inverse of the crystal's electronic permittivity, and is half way between at 0.4 Å.", "As the Fermi level rises through the gap, the defect's charge goes from +2 to 0, then −1, then −2. (+2/0) lies 2.12 eV above the valence-band top and 1.70 eV below the conduction-band bottom. It takes more than one electron at once (negative U), and there the charge +1 lies 0.26 eV higher. (0/−1) lies 3.49 eV above the valence-band top and 0.33 eV below the conduction-band bottom. (−1/−2) lies 3.75 eV above the valence-band top and 0.06 eV below the conduction-band bottom.", "Counting from the valence-band top, the study from r²SCAN+rVV10's energies, in HSE06's gap of 3.0 eV, has (+2/0) at 1.51 eV; (0/−2) at 2.83 eV. That puts (+2/0) 1.50 eV and (0/−2) 0.18 eV below HSE06's conduction-band bottom.", "At a charge of +2, its 3 nearest Zn (at first 2.47 Å away) move about 0.65 Å outwards, and its nearest Mg (at first 2.57 Å away) moves about 0.55 Å outwards. At a charge of 0, its 3 nearest Zn (at first 2.47 Å away) move by up to 0.6 Å outwards and 0.7 Å inwards, and its nearest Mg (at first 2.57 Å away) moves about 0.3 Å inwards. At a charge of −1, with one unpaired electron and 47% of the atoms' spin on two Zn, one Zn atom nearby moves 1.0 Å towards the site, and then has 3 Se at 2.57 to 3.04 Å and 1 Zn at 2.61 Å, while one other Zn atom moves 0.5 Å towards the site. At a charge of −2, one Zn atom nearby moves 1.7 Å towards the site, and then has 2 Zn at 2.40 to 2.53 Å, 1 Se at 2.68 Å and 1 Mg at 2.89 Å.", "At a charge of 0, DD-RSH-CAM leaves a force of 0.9 eV/Å, net of any in the perfect cell, on an atom, so that state might gain up to some tenths of an eV by relaxing.", "That near the conduction-band bottom, and at so high a charge, (−1/−2) may not lie in the gap at all, given the error of the correction for the cell's size.", "Another form of this crystal is 3 meV per atom lower, so this one may be unstable to a distortion that this supercell can't hold."]}, "run_times": {"this_property": ["Our DFT code, r²SCAN DFPT permittivity and Born charges with their ground state (8 atoms, 90 k-points, further k-points of its own for the field's response): 33 s on 16 vCPUs (AMD EPYC).", "Our DFT code, RPA@r²SCAN dielectric matrix at one q-point with its ground state (8 atoms, 2 k-points, 808 empty bands, 150 eV screening cutoff): 12 s on 16 vCPUs (AMD EPYC).", "Our DFT code, DD-RSH-CAM single point (8 atoms, 54 k-points): 55 s on 16 vCPUs (AMD EPYC).", "Our DFT code, r²SCAN single point, 2 runs (8 atoms): 9 s (54 k-points) and 15 s (192 k-points) on 4 vCPUs (AMD EPYC).", "Our DFT code, r²SCAN single point with band energies, 3 runs (8 atoms): from 8 s (54 k-points, bands at 4 k-points) to 15 s (108 k-points, bands at 4 k-points) on 4 vCPUs (AMD EPYC), summing to 37 s.", "Our DFT code, HSE06 single point (8 atoms, 54 k-points): 28 s on 16 vCPUs (AMD EPYC).", "Our DFT code, r²SCAN DFPT Γ-point phonons, permittivity and Born charges with their ground state (8 atoms, 90 k-points, further k-points of its own for the field's response): 63 s on 16 vCPUs (AMD EPYC).", "pydefect, finite-size charge corrections, 28 runs: 2 to 3 s each on 4 vCPUs, summing to 59 s.", "Its runs, timed or not, include those on the perfect crystal, and the semilocal search for the defect's structures."]}}